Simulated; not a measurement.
{"formula": "ScNbFe4", "space_group": "F-43m", "property": "magnetocrystalline anisotropy and orbital moments", "method": {"name": "r²SCAN with spin–orbit coupling, by second variation with a local stand-in for r²SCAN's exchange–correlation kernel in the spins' response", "program": "dft", "known_error": "We haven't tested its orbital moments against measurements."}, "notes": ["Orbital moments are means over a site's atoms, within atomic spheres, in second variation, and positive where parallel to the atom's spin.", "The finest k-mesh has 432 points, with 58 empty bands and a smearing of 0.1 eV.", "The remaining notes are on the crystal's structure and ground state.", "r²SCAN puts the magnetic metals Cr, Fe and Co too low in energy beside many of their compounds, so one that has been made can seem unstable, most of all where that element is among its competing phases.", "r²SCAN can give a metal moments that are too large, or that the real one lacks, and can choose the wrong order."], "structure": {"cell": {"a": 6.966}, "sites": [["Sc", "4a", 0, 0, 0], ["Nb", "4c", 0.25, 0.25, 0.25], ["Fe", "16e", 0.6251, 0.6251, 0.6251]], "relaxed_in": "r²SCAN", "starting_structure": "a calculated one from the Open Quantum Materials Database"}, "values": {"anisotropy_constant_MJ_per_m3": null, "spin_magnetisation_T": 0.99, "orbital_moments_μB": {"spins along a": {"Sc": -0.004, "Nb": -0.017, "Fe": 0.038}}}, "measured": ["Measured on Sc0.5Nb0.5Fe2 (alloy, P63/mmc): saturation moment per atom 0.1433 μB (4 K, magnetometry)."], "ground_state": {"method": "r²SCAN", "program": "dft", "energy_above_hull_meV_per_atom": 7, "magnetic_order": "ferrimagnetic"}, "notes_on_the_results": {"notes": ["Spin–orbit coupling is added to the collinear state by second variation. In r²SCAN the spin moments within atomic spheres are Sc −0.49, Nb −1.06, Fe 2.48 μB.", "The crystal and its order are cubic, so to second order in the coupling no direction is favoured. The fourth-order constant that is left isn't calculated. In a metal it is usually some hundredths of a MJ/m³, but can be much more where an atom has a large orbital moment."]}, "run_times": {"this_property": ["r²SCAN single point with force-theorem magnetic anisotropy (6 atoms, 432 k-points, spin-polarised): 28 s on 4 vCPUs (AMD EPYC)."]}}